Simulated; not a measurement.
{"title": "The residual resistivity of IrAl (CsCl type) with a long-range order of 0.75", "composition, at.%": {"Ir": 50.0, "Al": 50.0}, "the perfect crystal": "IrAl (CsCl type), Pm-3m (221)", "series": ["The residual resistivity of IrAl (CsCl type) as it loses its order", "The residual resistivity of aluminides with a long-range order of about 0.75"], "method": "The Kubo–Greenwood formula, summed by our own script on the levels and velocities of plane-wave PAW DFT in VASP 6.6.1, in r²SCAN, PBEsol and LDA, all on structures that PBEsol relaxed at 400 eV on 2×2×2 k-points. Each method has one self-consistent run on each cell, on 8 other inequivalent k-points, at 400 eV, with a Gaussian smearing of 0.1 eV and the PBE PAW datasets Al and Ir. The runs have no spin, and no moments were tried. A periodic cell conducts perfectly by itself, so each one's conductivity, as a mean over directions, was summed with an added scattering rate η of 0.1 to 0.5 eV (a Lorentzian's half width), and fitted to 1/(ρ + aη) + cη. The result is the cells' mean ρ, and the extrapolation is our own. The atoms are at rest, so it leaves out phonons, as well as grain boundaries, surfaces, spin–orbit coupling and localisation beyond the cell.", "structures found by": "Three supercells of different shapes each had 106 Ir and 106 Al sites. In each, 13 random atoms of each element swapped places. The long-range order is 1 less the shares of each element's sites that hold the other, so that 0 is random. Each cell was shaken and relaxed on the learned potential PET-MAD, and PBEsol then relaxed its atoms and its cell. The disorder is frozen in, and wasn't annealed. We didn't calculate whether the crystal would hold so much, or would hold it in this form, so a real film may instead have other defects, clusters or a second phase.", "our tests": "We compared about 680 of our results with about 3 defects for each 100 sites, in PBEsol, with the dilute limit by another method and program, which they needn't match exactly. In hosts with ample carriers, about 530 defects with no spin gave a median of 0.99 times that limit, with four fifths between 0.78 and 1.22 times, and all between 0.3 and 2.5. Another 70 weak scatterers, whose limit is under 5 µΩ·cm, gave 0.8 to 2.3 times, and 34 that were run with spin 0.2 to 1.9. In semimetals and other hosts with few carriers, 46 gave 0.1 to 3.3 times. That leaves out the cases that we call unresolved and ten whose guests lay in another place, and no larger amount was compared. The functionals share these errors, so their spread is no bound on them.", "lab check": "This method narrowly passed its lab check on crystals. r²SCAN (or PBEsol, for three with moments) was off by a factor of 1.32 on average, where our limit for passing is 1.35, against the measured residual resistivities of 21 crystals with 2 to 26% of vacancies or solutes. It gave 0.6 to 1.3 times the measured value, but 3.5 times for one nitride whose perfect crystal is unstable. It put in the right order all ten pairs that differ only in amount, and whose measured values differ by over 20%. None had interstitials or exchanged atoms, and none was of NiAl, TiN, Ru, Mo, Rh or Ir.", "doubts": ["Spin–orbit coupling, which these values lack, raised the resistivity of a lone defect of their sort by 46% in our other runs.", "Some of these results are doubtful; see the notes after them."], "results": {"r²SCAN": {"the residual resistivity, in µΩ·cm": 230, "the same from each cell alone, µΩ·cm": [220, 270, 201], "the same from η of 0.2 to 0.6 eV, µΩ·cm": 230, "the same for the perfect crystal, which should give zero, µΩ·cm": 1.2, "states at the Fermi level, per eV and atom": 0.31, "the perfect crystal's states there": 0.18, "energy over the perfect crystal, eV per atom": 0.254}, "PBEsol": {"the residual resistivity, in µΩ·cm": 217, "the same from each cell alone, µΩ·cm": [208, 253, 191], "the same from η of 0.2 to 0.6 eV, µΩ·cm": 217, "the same for the perfect crystal, which should give zero, µΩ·cm": 2.0, "states at the Fermi level, per eV and atom": 0.34, "the perfect crystal's states there": 0.19, "energy over the perfect crystal, eV per atom": 0.233}, "LDA": {"the residual resistivity, in µΩ·cm": 213, "the same from each cell alone, µΩ·cm": [204, 248, 187], "the same from η of 0.2 to 0.6 eV, µΩ·cm": 212, "the same for the perfect crystal, which should give zero, µΩ·cm": 2.2, "states at the Fermi level, per eV and atom": 0.34, "the perfect crystal's states there": 0.19, "energy over the perfect crystal, eV per atom": 0.236}}, "the methods' range, as % of their mean": 8, "the relaxed cells, in PBEsol": {"density, g/cm³": 13.2, "the perfect crystal's density, g/cm³": 13.6, "swelling over the perfect crystal with as many sites, % by volume (unsure by 0.5 points or more)": 3.0, "the largest principal strain of any cell against the perfect crystal, at equal volumes, % (unsure by up to 2 points)": 6.6, "rms move of the atoms from their sites, Å": 0.24, "shortest and typical distance from an atom of the first element to the nearest of the second, Å": {"Al–Al": [2.49, 2.71], "Al–Ir": [2.35, 2.52], "Ir–Ir": [2.59, 2.78]}}, "the first cell": {"vectors, Å": [[0.025, -11.7, 5.902], [3.123, -5.834, -11.76], [16.058, 2.937, 3.037]], "atoms, Å": [["Al", 4.59, -10.44, -7.24], ["Al", 4.67, -16.39, -4.51], ["Al", 4.67, -13.02, -4.6], ["Al", 4.77, -13.06, -1.45], ["Al", 4.76, -10.22, -4.45], ["Al", 4.81, -10.14, -1.46], ["Al", 4.6, -9.94, 1.22], ["Al", 3.5, -11.44, 3.2], ["Al", 5.07, -10.03, 4.85], ["Al", 4.59, -7.3, -7.41], ["Al", 4.65, -7.33, -4.48], ["Al", 4.73, -7.3, -1.34], ["Al", 5.08, -7.41, 5.01], ["Al", 4.63, -4.58, -7.39], ["Al", 4.52, -4.43, -4.47], ["Al", 4.67, -4.45, -1.25], ["Al", 3.57, -6.11, 3.3], ["Al", 8.16, -10.16, -7.0], ["Al", 4.64, -13.15, 1.39], ["Al", 4.82, -1.61, -1.33], ["Al", 4.86, -1.45, 1.42], ["Al", 8.23, -15.96, -4.24], ["Al", 6.21, -14.75, -2.92], ["Al", 7.94, -13.25, -1.33], ["Al", 7.98, -10.15, -4.33], ["Al", 7.86, -10.17, -1.4], ["Al", 8.11, -10.13, 1.54], ["Al", 6.39, -11.73, 2.83], ["Al", 8.02, -10.04, 4.39], ["Al", 6.52, -8.65, -8.58], ["Al", 8.14, -7.14, -7.03], ["Al", 7.99, -7.1, -4.31], ["Al", 7.86, -7.24, -1.58], ["Al", 8.17, -7.25, 1.66], ["Al", 6.16, -8.46, 2.78], ["Al", 11.36, -13.02, -4.14], ["Al", 8.17, -4.31, -7.02], ["Al", 7.8, -4.39, -1.76], ["Al", 7.92, -4.37, 1.73], ["Al", 8.08, -4.5, 4.47], ["Al", 7.91, -1.64, -1.58], ["Al", 7.97, -1.52, 1.57], ["Al", 11.21, -7.36, -7.31], ["Al", 11.27, -4.4, -10.12], ["Al", 11.29, -12.94, -1.28], ["Al", 11.21, -10.26, -4.08], ["Al", 11.24, -10.31, 1.38], ["Al", 11.27, -7.35, -4.23], ["Al", 11.28, -7.43, -1.39], ["Al", 11.3, -7.34, 1.45], ["Al", 11.28, -7.33, 4.49], ["Al", 14.43, -13.17, -4.38], ["Al", 11.32, -4.37, -7.26], ["Al", 11.4, -4.34, -4.27], ["Al", 11.38, -4.23, -1.31], ["Al", 9.47, -5.74, -0.08], ["Al", 11.31, -4.34, 1.46], ["Al", 11.27, -4.38, 4.43], ["Al", 11.29, -1.34, -4.23], ["Al", 11.0, -1.63, 1.25], ["Al", 14.29, -7.41, -7.27], ["Al", 11.11, 1.48, 1.33], ["Al", 14.59, -13.2, -1.41], ["Al", 14.35, -10.24, -4.43], ["Al", 14.46, -10.15, -1.43], ["Al", 14.43, -10.07, 1.69], ["Al", 14.55, -10.17, 4.44], ["Al", 14.36, -7.34, -4.34], ["Al", 14.43, -7.3, -1.36], ["Al", 14.45, -7.3, 1.56], ["Al", 14.38, -7.3, 4.43], ["Al", 14.38, -7.35, 7.49], ["Al", 14.33, -4.38, -7.24], ["Al", 14.35, -4.44, -4.31], ["Al", 14.46, -4.41, -1.4], ["Al", 14.47, -4.35, 1.54], ["Al", 14.37, -4.36, 4.39], ["Al", 17.58, -10.27, -4.46], ["Al", 14.41, -1.52, -4.32], ["Al", 14.64, -1.42, -1.48], ["Al", 14.63, -1.41, 1.55], ["Al", 14.37, -1.48, 4.46], ["Al", 12.91, -0.13, -0.07], ["Al", 14.43, 1.44, 1.51], ["Al", 12.63, -0.09, 2.86], ["Al", 17.38, -4.38, -7.28], ["Al", 17.7, -10.36, -1.27], ["Al", 15.88, -11.54, 0.24], ["Al", 17.75, -10.13, 1.58], ["Al", 1.64, -12.94, 1.51], ["Al", 17.56, -7.29, -4.44], ["Al", 16.13, -8.82, -2.87], ["Al", 17.66, -7.28, -1.32], ["Al", 1.51, -10.23, -1.52], ["Al", 1.48, -10.08, 4.35], ["Al", 17.57, -4.54, -4.4], ["Al", 17.64, -4.47, -1.37], ["Al", 1.4, -7.32, -1.55], ["Al", 1.64, -7.51, 1.67], ["Al", 17.71, -1.33, -4.52], ["Al", 16.2, -2.91, -2.97], ["Al", 1.62, -4.26, -4.42], ["Al", 1.5, -4.33, -1.58], ["Al", 1.7, -4.47, 1.62], ["Al", 1.55, -1.21, -1.49], ["Al", 0.27, -2.68, 0.26], ["Ir", 15.91, -2.93, 5.88], ["Ir", 18.95, -3.0, -8.71], ["Ir", 3.02, -14.66, -5.92], ["Ir", 3.49, -14.65, -3.02], ["Ir", 2.82, -11.74, -5.94], ["Ir", 3.2, -11.7, -3.0], ["Ir", 3.19, -11.6, -0.11], ["Ir", 2.98, -8.82, -8.96], ["Ir", 3.08, -8.82, -5.93], ["Ir", 3.17, -8.78, -2.98], ["Ir", 2.89, -8.72, -0.15], ["Ir", 4.63, -7.11, 1.27], ["Ir", 3.75, -8.76, 3.29], ["Ir", 2.88, -5.94, -8.91], ["Ir", 2.92, -5.88, -5.95], ["Ir", 3.03, -5.87, -2.99], ["Ir", 2.84, -5.86, -0.12], ["Ir", 4.34, -4.44, 1.63], ["Ir", 3.11, -2.89, -5.97], ["Ir", 3.06, -2.77, -2.97], ["Ir", 2.94, -2.88, -0.13], ["Ir", 3.39, 0.02, -0.06], ["Ir", 6.09, -14.67, -5.77], ["Ir", 7.86, -13.47, -4.12], ["Ir", 6.5, -11.7, -5.79], ["Ir", 6.31, -11.61, -2.92], ["Ir", 6.31, -11.64, 0.16], ["Ir", 6.24, -8.78, -6.05], ["Ir", 6.26, -8.69, -2.97], ["Ir", 6.6, -8.65, 0.21], ["Ir", 7.89, -7.45, 4.16], ["Ir", 6.8, -8.7, 6.23], ["Ir", 6.78, -5.65, -8.71], ["Ir", 6.16, -5.86, -5.87], ["Ir", 7.96, -4.36, -4.34], ["Ir", 6.01, -5.82, -2.97], ["Ir", 6.66, -5.8, 0.09], ["Ir", 6.19, -5.72, 3.06], ["Ir", 6.14, -2.98, -5.92], ["Ir", 7.89, -1.71, -4.27], ["Ir", 5.97, -3.01, -3.0], ["Ir", 6.42, -2.99, 0.08], ["Ir", 6.24, -2.86, 3.05], ["Ir", 6.48, -0.02, -0.01], ["Ir", 9.88, -14.52, -2.69], ["Ir", 9.81, -11.67, -5.66], ["Ir", 9.34, -11.65, -2.78], ["Ir", 11.2, -10.37, -1.34], ["Ir", 9.35, -11.7, 0.1], ["Ir", 9.48, -11.67, 3.01], ["Ir", 11.29, -10.49, 4.63], ["Ir", 9.73, -8.72, -5.71], ["Ir", 9.49, -8.73, -2.82], ["Ir", 9.53, -8.67, 0.0], ["Ir", 9.89, -8.79, 2.98], ["Ir", 9.65, -8.73, 5.91], ["Ir", 9.7, -5.8, -8.68], ["Ir", 9.89, -5.8, -5.69], ["Ir", 9.83, -5.79, -2.76], ["Ir", 9.85, -5.87, 2.94], ["Ir", 9.89, -2.89, -5.68], ["Ir", 9.76, -2.99, -2.89], ["Ir", 11.15, -1.42, -1.29], ["Ir", 9.37, -3.11, -0.01], ["Ir", 9.66, -2.98, 2.96], ["Ir", 9.26, -0.04, -0.09], ["Ir", 12.91, -14.61, -2.82], ["Ir", 12.82, -11.7, -5.81], ["Ir", 13.08, -11.68, -2.8], ["Ir", 13.2, -11.65, 0.08], ["Ir", 13.08, -11.72, 3.07], ["Ir", 12.77, -8.81, -5.81], ["Ir", 12.93, -8.79, -2.84], ["Ir", 12.96, -8.77, 0.07], ["Ir", 12.81, -8.81, 3.03], ["Ir", 12.92, -8.77, 5.92], ["Ir", 12.92, -5.9, -8.83], ["Ir", 12.84, -5.88, -5.82], ["Ir", 12.87, -5.86, -2.83], ["Ir", 12.86, -5.83, 0.07], ["Ir", 12.85, -5.83, 2.95], ["Ir", 12.81, -5.83, 5.88], ["Ir", 12.88, -2.87, -5.8], ["Ir", 12.97, -2.89, -2.82], ["Ir", 13.16, -2.79, 0.03], ["Ir", 12.84, -2.79, 2.92], ["Ir", 15.91, -14.76, -2.9], ["Ir", 17.3, -12.88, -1.13], ["Ir", 16.01, -11.54, -3.0], ["Ir", 16.15, -11.69, 2.88], ["Ir", 15.93, -8.77, -5.83], ["Ir", 16.1, -8.85, 0.06], ["Ir", 16.11, -8.7, 3.06], ["Ir", 1.85, -10.26, 1.84], ["Ir", 15.9, -8.72, 5.98], ["Ir", 15.87, -5.92, -5.85], ["Ir", 16.0, -5.92, -2.86], ["Ir", 16.01, -5.86, 0.05], ["Ir", 15.95, -5.83, 3.0], ["Ir", 15.83, -5.87, 5.9], ["Ir", 4.78, -13.08, -7.5], ["Ir", 15.92, -3.06, -5.68], ["Ir", 16.09, -2.9, -0.05], ["Ir", 16.01, -2.83, 3.02], ["Ir", 16.06, 0.09, 0.04], ["Ir", 4.99, -7.22, -9.92]]}, "notes_on_the_results": {"doubts": ["A cell changed its shape by 7%, which a film's surroundings might not allow."]}, "run_times": ["relaxations with the learned potential PET-MAD, and not DFT, 4 runs (212 atoms): 33 to 1,544 s each on 4 vCPUs (AMD EPYC).", "PBEsol relaxation, in VASP, 7 runs (212 atoms): 726 to 7,698 s each on 32 vCPUs (AMD EPYC).", "r²SCAN single point with optical matrix elements, in VASP, 6 runs (212 atoms): 1,702 to 3,590 s each on 32 vCPUs (AMD EPYC, Intel Xeon).", "PBEsol single point with optical matrix elements, in VASP, 6 runs (212 atoms): 1,143 to 2,545 s each on 32 vCPUs (AMD EPYC).", "LDA single point with optical matrix elements, in VASP, 6 runs (212 atoms): 776 to 2,732 s each on 32 vCPUs (AMD EPYC, Intel Xeon)."]}